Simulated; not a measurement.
{"material": "HfNi3", "space_group": "R-3m (166)", "method": "Plane-wave PAW DFT in our DFT code, on a perfect, fully ordered crystal, which may really be disordered, or stable only at another pressure or temperature. The main method, r²SCAN, relaxed it at 0 K within its space group, and searched its primitive cell for a lower electronic or magnetic state. Its Fermi surface is in r²SCAN, PBEsol, LAK (the meta-GGA of Lebeda, Aschebrock and Kümmel), HSE06 and r²SCAN with spin–orbit coupling, all from that structure and any moments, with no further search. Spin–orbit coupling is left out unless it's named. The interpolated bands were cut into sheets at a row of energies, for a thermal mean at 295 K, and Chambers's formula was summed over the electrons' semiclassical orbits on them, without magnetic breakdown. Except in any section on phonons, the scattering isn't calculated. Every state is assumed to have either the same mean free path λ or the same relaxation time, whose size then cancels from the weak-field Hall coefficient.", "definitions": "The Hall tensor R is that of E = (R B) × J, and is negative for electrons. Its mean is a third of its trace. The Hall density is 1/|eR|, from that mean, and counts the carriers only for a single round pocket. ρλ is the resistivity times an equal path, and its mean is that of the mean conductivity. The Hall mobility is the size of the mean R over the mean resistivity, so in an anisotropic metal it mixes directions. It's left out where the anisotropy is extreme, or puts it above the mobility for every choice of axes. The ballistic conductance is per area of the named plane. x lies along a, y in the plane of a and b, and z at right angles to both.", "tests": "Our tests, as shares of a Hall tensor's largest component (or of 0.5e-10 m³/C, if that is more), for assumed scattering: in the main method, finer meshes and sheets moved about 4,000 metals' tensors at 0 K by a median 0.3%, about one in 100 by over 10%, and the worst by 56%. Our own sum over the triangles stands in for the orbits where the usual sheets failed, where ρλ differs over tenfold between directions, or where the tensors at 0 and 295 K lie very far apart. In PBEsol, VASP with BoltzTraP2 repeated 131 cells of up to 8 atoms within a median 2.5% for equal paths and 5% for equal times, though a tenth were over about 20% off, and the worst 73%. The finer settings moved the mean transverse magnetoresistance at 100 T nm by a median 0.3% of itself and up to 20%, where it's over 0.001%. HSE06's k-mesh is twice as coarse as the others', and neither it nor the phonons' meshes were tested.", "lab_check": "Our Hall coefficients missed their lab check, which was fixed beforehand for equal paths. In 15 nonmagnetic compounds at room temperature, two of them silicides and none an aluminide, the main method's differed from the measured ones by a median 59%, with one sign wrong, and 5 of 14 elements' signs were wrong too. For equal times the compounds' differed by 57%, with no sign wrong. With the phonons' own scattering they differed by 39%, with no sign wrong, in the 14 that gave a value. Most of the measurements are of films or were read off figures, and three doubtful ones were left out. Other studies of three of our worst misses, which we looked for only afterwards, differ from those used by up to tenfold and lie nearer to ours, so these figures may overstate our errors up to twofold.", "series": ["The Hf–Ni system: Hall coefficients"], "doubts": ["Some of these results are doubtful; see the notes after them."], "with_the_phonons'_scattering": "Its phonons weren't calculated, so its stability is unchecked too.", "Hall_coefficient_at_295_K_for_assumed_scattering_1e-10_m3_C": {"r²SCAN": {"equal_mean_free_paths": {"field along a": -9.32, "field along c": 15.2, "mean": -1.16}, "equal_relaxation_times": {"field along a": 6.39, "field along c": 38.7, "mean": 17.2}}, "PBEsol": {"equal_mean_free_paths": {"field along a": -6.44, "field along c": 14.2, "mean": 0.438}, "equal_relaxation_times": {"field along a": 6.46, "field along c": 34.7, "mean": 15.9}}, "LAK": {"equal_mean_free_paths": {"field along a": -12.4, "field along c": 20.2, "mean": -1.51}, "equal_relaxation_times": {"field along a": 11.0, "field along c": 50.0, "mean": 24.0}}, "HSE06": {"equal_mean_free_paths": {"field along a": -6.0, "field along c": 12.2, "mean": 0.047}, "equal_relaxation_times": {"field along a": 5.21, "field along c": 29.9, "mean": 13.4}}, "r²SCAN with spin–orbit coupling": {"equal_mean_free_paths": {"field along a": -12.5, "field along c": 17.5, "mean": -2.51}, "equal_relaxation_times": {"field along a": 12.5, "field along c": 44.7, "mean": 23.2}}}, "its_mean_for_equal_paths": {"sign": "The methods disagree on its sign.", "range_across_methods_1e-10_m3_C": 2.95, "as_percent_of_their_mean_size": 260.0, "equal_times_give_the_opposite_sign_in": ["r²SCAN", "LAK", "r²SCAN with spin–orbit coupling"]}, "by_band_in_r²SCAN_for_equal_paths": {"about": "The bands near the Fermi level, upwards in energy, but for those with next to no part. Two that a screw axis sticks together on a face of the zone count as one.", "bands": [{"percent_of_the_conductivity": 1.2, "part_of_the_mean_Hall_coefficient_1e-10_m3_C": 1.76}, {"percent_of_the_conductivity": 39.3, "part_of_the_mean_Hall_coefficient_1e-10_m3_C": 10.7}, {"percent_of_the_conductivity": 59.4, "part_of_the_mean_Hall_coefficient_1e-10_m3_C": -13.6}]}, "magnetoresistance": {"about": "The rise of the resistivity in a field, in % and to no finer than 0.001, for equal paths. It depends only on the field times the path. A mean is over fields and currents along x, y and z. These values have no lab check.", "transverse_mean": {"r²SCAN": {"100 T nm": 1.1, "1000 T nm": 40.0}, "PBEsol": {"100 T nm": 1.1, "1000 T nm": 41.0}, "LAK": {"100 T nm": 1.2, "1000 T nm": 44.0}, "HSE06": {"100 T nm": 1.0, "1000 T nm": 39.0}, "r²SCAN with spin–orbit coupling": {"100 T nm": 1.0, "1000 T nm": 41.0}}, "longitudinal_mean": {"r²SCAN": {"100 T nm": 0.49, "1000 T nm": 12.0}, "PBEsol": {"100 T nm": 0.43, "1000 T nm": 12.0}, "LAK": {"100 T nm": 0.57, "1000 T nm": 13.0}, "HSE06": {"100 T nm": 0.39, "1000 T nm": 11.0}, "r²SCAN with spin–orbit coupling": {"100 T nm": 0.41, "1000 T nm": 12.0}}, "in_r²SCAN_at_100_T_nm": {"field along x": {"current along x": 0.56, "current along y": 1.1, "current along z": 1.7}, "field along y": {"current along x": 1.1, "current along y": 0.55, "current along z": 1.7}, "field along z": {"current along x": 0.58, "current along y": 0.58, "current along z": 0.35}}}, "Fermi_surface": {"r²SCAN": {"rho_lambda_1e-16_ohm_m2": {"along a": 58.3, "along c": 25.2, "mean": 40.5}, "mean_speed_1e5_m_s": 4.3, "ballistic_conductance_1e15_S_m2": {"(0001)": 0.254, "(10-10)": 0.149, "(11-20)": 0.146, "(10-11)": 0.155}}, "PBEsol": {"rho_lambda_1e-16_ohm_m2": {"along a": 52.5, "along c": 23.8, "mean": 37.4}, "mean_speed_1e5_m_s": 4.12, "ballistic_conductance_1e15_S_m2": {"(0001)": 0.27, "(10-10)": 0.164, "(11-20)": 0.16, "(10-11)": 0.17}}, "LAK": {"rho_lambda_1e-16_ohm_m2": {"along a": 70.5, "along c": 28.1, "mean": 46.9}, "mean_speed_1e5_m_s": 4.27, "ballistic_conductance_1e15_S_m2": {"(0001)": 0.225, "(10-10)": 0.126, "(11-20)": 0.123, "(10-11)": 0.131}}, "HSE06": {"rho_lambda_1e-16_ohm_m2": {"along a": 49.0, "along c": 21.4, "mean": 34.3}, "mean_speed_1e5_m_s": 5.37, "ballistic_conductance_1e15_S_m2": {"(0001)": 0.3, "(10-10)": 0.178, "(11-20)": 0.173, "(10-11)": 0.186}}, "r²SCAN with spin–orbit coupling": {"rho_lambda_1e-16_ohm_m2": {"along a": 61.3, "along c": 28.3, "mean": 44.1}, "mean_speed_1e5_m_s": 3.95, "ballistic_conductance_1e15_S_m2": {"(0001)": 0.229, "(10-10)": 0.139, "(11-20)": 0.136, "(10-11)": 0.144}}}, "at_0_K": {"Hall_coefficient_1e-10_m3_C": {"r²SCAN": {"equal_mean_free_paths": {"field along a": -11.3, "field along c": 14.7, "mean": -2.65}, "equal_relaxation_times": {"field along a": 4.6, "field along c": 38.5, "mean": 15.9}}, "LAK": {"equal_mean_free_paths": {"field along a": -14.0, "field along c": 19.5, "mean": -2.84}, "equal_relaxation_times": {"field along a": 8.83, "field along c": 49.9, "mean": 22.5}}, "r²SCAN with spin–orbit coupling": {"equal_mean_free_paths": {"field along a": -14.1, "field along c": 16.9, "mean": -3.75}, "equal_relaxation_times": {"field along a": 10.1, "field along c": 44.5, "mean": 21.6}}}, "largest_change_of_a_component_with_finer_meshes_and_sheets_in_r²SCAN": {"equal_mean_free_paths": {"1e-10_m3_C": 0.052, "percent_of_the_largest_component": 0.4}, "equal_relaxation_times": {"1e-10_m3_C": 0.029, "percent_of_the_largest_component": 0.1}}}, "copper_calculated_likewise": {"Hall_coefficient_at_295_K_1e-10_m3_C": {"with_the_phonons'_scattering": {"r²SCAN": -0.399, "PBEsol": -0.389, "RPBE": -0.477}, "equal_mean_free_paths": {"r²SCAN": -0.357, "PBEsol": -0.358, "LAK": -0.35, "HSE06": -0.375}, "equal_relaxation_times": {"r²SCAN": -0.452, "PBEsol": -0.453, "LAK": -0.444, "HSE06": -0.472}}, "transverse_magnetoresistance_at_100_T_nm_percent": {"r²SCAN": 0.027, "PBEsol": 0.027, "LAK": 0.027, "HSE06": 0.028}}, "structure_in_r²SCAN": {"conventional_cell": {"lengths_A": [5.2327, 5.2327, 19.0902], "angles_deg": [90.0, 90.0, 120.0]}, "primitive_vectors_A": [[2.6163, 1.5105, 6.3634], [-2.6163, 1.5105, 6.3634], [0.0, -3.0211, 6.3634]], "fractional_sites": [["Hf", 0.0, 0.0, 0.0], ["Hf", 0.2185, 0.2185, 0.2185], ["Hf", 0.7815, 0.7815, 0.7815], ["Ni", 0.5, 0.5, 0.0], ["Ni", 0.0, 0.5, 0.5], ["Ni", 0.5, 0.0, 0.5], ["Ni", 0.7119, 0.2464, 0.7119], ["Ni", 0.7119, 0.7119, 0.2464], ["Ni", 0.2464, 0.7119, 0.7119], ["Ni", 0.2881, 0.7536, 0.2881], ["Ni", 0.7536, 0.2881, 0.2881], ["Ni", 0.2881, 0.2881, 0.7536]]}, "notes_on_the_results": {"doubts": ["The mean Hall coefficient's sign depends on the scattering: r²SCAN's for equal paths is the opposite of that for equal times, and so may be wrong.", "In r²SCAN its bands' parts of the mean Hall coefficient for equal paths nearly cancel, so unequal scattering could change even its sign.", "In r²SCAN its ρλ differs 2.3-fold between directions, so a polycrystal's Hall coefficient can lie far from this mean."]}, "run_times": ["r²SCAN relaxation of the crystal, with a search for lower electronic states, in our DFT code (12 atoms): 179 s on 32 vCPUs (AMD EPYC).", "r²SCAN Fermi sheets at 295 K, with their orbits in a magnetic field, in our DFT code (12 atoms): 282 s on 16 vCPUs (Intel Xeon).", "r²SCAN Fermi sheets at 0 K, with their orbits in a magnetic field, in our DFT code, 2 runs (12 atoms): 29 to 176 s each on 16 vCPUs (AMD EPYC, Intel Xeon).", "PBEsol Fermi sheets at 295 K, with their orbits in a magnetic field, in our DFT code (12 atoms): 156 s on 16 vCPUs (Intel Xeon).", "LAK Fermi sheets at 295 K, with their orbits in a magnetic field, in our DFT code (12 atoms): 86 s on 16 vCPUs (AMD EPYC 9R45).", "LAK Fermi sheets at 0 K, with their orbits in a magnetic field, in our DFT code (12 atoms): 51 s on 16 vCPUs (AMD EPYC).", "HSE06 Fermi sheets at 295 K, with their orbits in a magnetic field, in our DFT code (12 atoms): 310 s on 16 vCPUs (Intel Xeon).", "r²SCAN with spin–orbit coupling Fermi sheets at 295 K, with their orbits in a magnetic field, in our DFT code (12 atoms): 1,135 s on 16 vCPUs (Intel Xeon).", "r²SCAN with spin–orbit coupling Fermi sheets at 0 K, with their orbits in a magnetic field, in our DFT code (12 atoms): 176 s on 16 vCPUs (AMD EPYC)."]}